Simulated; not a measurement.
{"formula": "C10H8F3LiN4O", "space_group": "P-1", "property": "relaxed structure and formation energy", "method": {"name": "r²SCAN+rVV10", "program": "dft", "known_error": "On molecular and organic crystals with hydrogen in our tests, none with a Hubbard U, it put 14 formation energies 0.1 eV per atom below their measured enthalpies, and made volumes 5% too small, on average. Its competing phases and elements may have used one too. Put on one zero, their energies agreed within 0.13 meV per atom in nine of ten, but about one magnetic run in fifty ended in another state."}, "notes": ["The hull is built from a list of measured and predicted phases of these elements, in the same method. Most of those were relaxed by a learned potential and then loosely by DFT, which in a few left the potential's cell as it was.", "The formation energy leaves out zero-point energy, which matters with so much hydrogen.", "An organic compound can lie far above the hull and still keep, since its bonds change only over high barriers.", "The groups are judged by their atoms' distances, and leave out bonds to metals.", "A label such as C1 counts that element's sites, in the structure's order.", "Our list of phases has no other structure of this formula, so none was compared.", "The gap in r²SCAN+rVV10 is typically 20 to 30% too narrow, by our tests."], "values": {"formation_energy_eV_per_atom": -0.385, "energy_above_hull_meV_per_atom": 360, "cohesive_energy_eV_per_atom": 4.91, "band_gap_eV": 3.66, "gap_is_direct": false, "least_direct_gap_eV": 3.68, "density_g_per_cm3": 1.6, "volume_Å3_per_atom": 10.15, "magnetic_order": "none", "covalent_groups_of_non_metals_per_formula_unit": {"C4H8O": 1, "C6F3N4": 1}, "dimensions_of_bonding": 1, "is_polar": false, "nearest_neighbours_Å": {"C–H": 1.09, "C–N": 1.15, "C–F": 1.34, "C–O": 1.44, "Li–O": 1.94}, "neighbours": {"Li": "1 O at 1.94 Å, 3 N (1 at 2.01, 1 at 2.03 and 1 at 2.08 Å) and 1 F at 2.69 Å [distorted LiON₃F square pyramid]", "C1 and C4": "2 H at 1.09 Å (108 to 109° apart) and 2 C at 1.52 to 1.55 Å (C–C–C 104°)", "C2 and C7": "1 N at 1.15 to 1.16 Å and 1 C at 1.40 to 1.41 Å (N–C–C 178 to 179°)", "C3 and C6": "2 H at 1.09 to 1.10 Å (109 to 110° apart), 1 O at 1.44 Å and 1 C at 1.52 to 1.53 Å (O–C–C 105 to 106°)", "C5 and C8": "1 N at 1.35 to 1.36 Å and 2 C at 1.40 to 1.41 Å", "C9": "3 F (2 at 1.34 and 1 at 1.35 Å) and 1 C at 1.49 Å", "C10": "2 N at 1.33 and 1.34 Å (117° apart) and 1 C at 1.49 Å", "O": "2 C at 1.44 Å (106° apart) and 1 Li at 1.94 Å", "N1 and N2": "1 C at 1.15 to 1.16 Å and 1 Li at 2.01 to 2.03 Å", "N3": "2 C at 1.34 and 1.36 Å (103° apart) and 1 Li at 2.08 Å", "N4": "2 C at 1.33 and 1.35 Å (103° apart)", "H1, H2, H3, H4, H5, H6, H7 and H8": "1 C at 1.09 to 1.10 Å", "F1 and F2": "1 C at 1.34 to 1.35 Å", "F3": "1 C at 1.34 Å and 1 Li at 2.69 Å"}, "shortest_distances_of_other_pairs_Å": {"Li–C": 2.97}, "lowest_mixture_of_other_formulas": [{"formula": "C", "share_of_atoms": 0.333}, {"formula": "NH4F", "space_group": "R3c", "share_of_atoms": 0.296, "formation_energy_eV_per_atom": -0.956, "structure_is_from": "the Materials Project"}, {"formula": "C3H3O3N3", "space_group": "C2/c", "share_of_atoms": 0.148, "formation_energy_eV_per_atom": -0.711, "structure_is_from": "the Materials Project"}, {"formula": "NH4HF2", "space_group": "Pmna", "share_of_atoms": 0.099, "formation_energy_eV_per_atom": -1.183, "structure_is_from": "the Materials Project"}, {"formula": "LiF", "space_group": "Fm-3m", "share_of_atoms": 0.074, "formation_energy_eV_per_atom": -3.201, "structure_is_from": "the Materials Project"}, {"formula": "N2", "space_group": "P4_2/mnm", "share_of_atoms": 0.049, "formation_energy_eV_per_atom": -0.047, "structure_is_from": "the Materials Project"}], "energy_above_that_mixture_meV_per_atom": 360}, "structure": {"cell": {"a": 7.833, "b": 8.557, "c": 8.535, "alpha": 73.66, "beta": 86.89, "gamma": 88.79}, "sites": [["Li", "2i", 0.2482, 0.2399, 0.3362], ["C", "2i", 0.0678, 0.2692, 0.8758], ["C", "2i", 0.1114, 0.8282, 0.4721], ["C", "2i", 0.1565, 0.1736, 0.0284], ["C", "2i", 0.1489, 0.4403, 0.8331], ["C", "2i", 0.2747, 0.861, 0.3947], ["C", "2i", 0.2663, 0.4304, 0.9735], ["C", "2i", 0.3585, 0.587, 0.3575], ["C", "2i", 0.3878, 0.7514, 0.3459], ["C", "2i", 0.3772, 0.8835, 0.7919], ["C", "2i", 0.5011, 0.9818, 0.2853], ["O", "2i", 0.206, 0.2945, 0.1049], ["N", "2i", 0.0227, 0.2018, 0.4644], ["N", "2i", 0.3295, 0.4531, 0.3652], ["N", "2i", 0.3499, 0.0095, 0.355], ["N", "2i", 0.4674, 0.1692, 0.7235], ["H", "2i", 0.0699, 0.7245, 0.0981], ["H", "2i", 0.075, 0.0862, 0.1168], ["H", "2i", 0.0514, 0.5346, 0.8262], ["H", "2i", 0.0898, 0.2126, 0.7771], ["H", "2i", 0.222, 0.4683, 0.7163], ["H", "2i", 0.2715, 0.1125, -0.004], ["H", "2i", 0.2612, 0.5369, 0.0197], ["H", "2i", 0.3992, 0.4074, 0.9389], ["F", "2i", 0.2143, 0.9265, 0.7599], ["F", "2i", 0.3841, 0.8364, 0.9568], ["F", "2i", 0.4133, 0.7507, 0.7412]], "relaxed_in": "r²SCAN+rVV10", "before_relaxation": {"source": "a measured one from the Crystallography Open Database", "space_group": "P-1", "cell": {"a": 8.128, "b": 8.606, "c": 8.614, "alpha": 73.42, "beta": 85.39, "gamma": 88.51}, "sites": [["Li", "2i", 0.2453, 0.2361, 0.3343], ["C", "2i", 0.0737, 0.281, 0.8756], ["C", "2i", 0.108, 0.8268, 0.4703], ["C", "2i", 0.1436, 0.1814, 0.0313], ["C", "2i", 0.164, 0.4435, 0.8332], ["C", "2i", 0.2696, 0.8577, 0.3918], ["C", "2i", 0.2718, 0.4274, 0.9731], ["C", "2i", 0.3499, 0.5827, 0.3577], ["C", "2i", 0.3784, 0.7486, 0.3453], ["C", "2i", 0.3852, 0.8929, 0.7853], ["C", "2i", 0.4918, 0.9755, 0.286], ["O", "2i", 0.201, 0.2982, 0.1052], ["N", "2i", 0.0221, 0.2001, 0.4661], ["N", "2i", 0.3229, 0.4504, 0.3653], ["N", "2i", 0.3435, 0.0058, 0.3531], ["N", "2i", 0.4782, 0.1748, 0.7227], ["H", "2i", 0.042, 0.704, 0.108], ["H", "2i", 0.0636, 0.1114, 0.1141], ["H", "2i", 0.085, 0.535, 0.823], ["H", "2i", 0.091, 0.225, 0.787], ["H", "2i", 0.23, 0.463, 0.728], ["H", "2i", 0.2393, 0.1146, 0.0091], ["H", "2i", 0.272, 0.523, 0.01], ["H", "2i", 0.39, 0.398, 0.945], ["F", "2i", 0.2326, 0.9376, 0.7442], ["F", "2i", 0.3771, 0.8455, 0.9485], ["F", "2i", 0.4234, 0.7602, 0.7372]]}}, "measured": ["Measured at 110 K: a = 8.128 Å, b = 8.606 Å, c = 8.614 Å, α = 73.42°, β = 85.39° and γ = 88.51° (McOwen et al., The Journal of Physical Chemistry C, 2014; COD 1514250). The relaxed volume is 4.8% smaller. In the measured cell, the relaxed fractional coordinates put every atom but H within 0.20 Å of its measured place, and every H within 0.29 Å. A measured place of H is often rough, above all where it was found with X-rays, which hardly see H and put it too near the atom that it is bonded to."], "notes_on_the_results": {"notes": ["DFT reaches this structure both by itself and after a learned potential has taken the relaxation's first steps. No distortion of lower symmetry was looked for, except any that an order of spins or orbitals brings, so the crystal may be unstable against one.", "The strongest bonds, judged by their lengths, form chains, and the shortest contact between those is H–H at 2.38 Å. Between atoms other than H it is C–F at 2.97 Å.", "The formation energy is relative to bcc Li, graphite, O₂ molecules, N₂ molecules, H₂ molecules and F₂ molecules.", "The NH₄F in the mixture lies 5 meV per atom below a measured form, which is in space group P6_3mc (COD 2107259).", "No moments survive from a start with parallel spins.", "The band gap is indirect, from the zone-boundary point k = (0, 0.5, 0.5) to the zone-boundary point k = (0.5, 0.5, 0). The least direct gap lies at a point near k = (−0.18, 0.59, 0.34). Here k is in the reciprocal axes of the conventional cell."]}, "run_times": {"relaxation_and_ground_state": ["The learned potential PET-MAD, first guess at the structure, which DFT may not use (54 atoms): 39 s on 4 vCPUs (AMD EPYC).", "r²SCAN+rVV10 single point, 2 runs (54 atoms, 3×3×3 k-mesh, spin-polarised): 16 to 19 s each on 16 vCPUs (AMD EPYC).", "r²SCAN+rVV10 relaxation, 4 runs (54 atoms): from 19 s (3×3×3 k-mesh, 2 steps) to 59 s (3×3×3 k-mesh, 18 steps) on 16 vCPUs (AMD EPYC), summing to 2.1 min.", "r²SCAN+rVV10 single point with band energies, 2 runs (54 atoms, 3×3×3 k-mesh): 22 s (bands at 77 k-points) and 26 s (bands at 45 k-points) on 16 vCPUs (AMD EPYC).", "Together these used 58 vCPU-minutes."]}}